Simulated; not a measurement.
{"formula": "Mo5P4", "space_group": "I4/m", "property": "electric field gradients and quadrupole couplings", "method": {"name": "r²SCAN", "program": "dft", "known_error": "In our tests on 74 crystals, 83 quadrupole couplings of various elements lay typically 10% from the measured ones, and within 25% four times in five, though small ones can be far off."}, "notes": ["The gradients are for atoms at rest. Vzz is the tensor's principal value of largest size. A coupling is the size of eQVzz/h, for the isotope's tabulated quadrupole moment Q (Stone, IAEA, INDC(NDS)-0833, 2021). A site's number counts its element's sites in the structure's order."], "caution": "Some of these results are doubtful; see the notes after them.", "values": {"sites": {"Mo1": {"Vzz_1e21_V_per_m2": -5.48, "asymmetry": 0.0, "Vzz_axis": "along c", "isotope": "95Mo", "quadrupole_coupling_size_MHz": 2.92, "highest_NQR_line_MHz": 0.875}, "Mo2": {"Vzz_1e21_V_per_m2": 6.16, "asymmetry": 0.73, "Vzz_axis": "along c", "isotope": "95Mo", "quadrupole_coupling_size_MHz": 3.28, "highest_NQR_line_MHz": 0.907}, "P": {"Vzz_1e21_V_per_m2": -5.37, "asymmetry": 0.77}}}, "structure": {"cell": {"a": 9.369, "c": 3.205}, "sites": [["Mo", "2a", 0, 0, 0], ["Mo", "8h", 0.2939, 0.3795, 0], ["P", "8h", 0.0583, 0.2799, 0]], "relaxed_in": "r²SCAN", "starting_structure": "a calculated one from the Alexandria database"}, "ground_state": {"method": "r²SCAN", "program": "dft", "energy_above_hull_meV_per_atom": 56, "magnetic_order": "none"}, "notes_on_the_results": {"notes": ["By Löwdin's projections, Mo1's d orbitals hold 5.23 electrons, and dxy + dx²−y² − (dxz + dyz)/2 − dz² is −0.12, with z along the axis of Vzz; Mo2's d orbitals hold 5.44 electrons, and dxy + dx²−y² − (dxz + dyz)/2 − dz² is +0.15, with z along the axis of Vzz. These counts move charge from anions to cations, so they compare only between sites with like neighbours, and to about 0.03 electron. A positive imbalance makes Vzz more positive, but uneven p orbitals, which aren't counted, often outweigh it.", "At P, a coarser mesh of k-points may change the gradient by up to a quarter, or by 0.04 × 10²¹ V/m² where it is small."]}, "run_times": {"this_property": ["r²SCAN single point with electric field gradients, 2 runs (9 atoms): 7 s (1,440 k-points) and 23 s (3,000 k-points) on 16 vCPUs (Intel Xeon).", "r²SCAN single point (9 atoms, 648 k-points): 37 s on 4 vCPUs (Intel Xeon).", "Together these used 10 vCPU-minutes."]}}